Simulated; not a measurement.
{"formula": "NaBa3TaO6", "space_group": "R-3c", "property": "point defect", "of": {"defect": "Na vacancy"}, "method": {"name": "HSE06 supercell at one k-point, with the atoms held where r²SCAN left them after a search in PBEsol, and corrected for its size", "program": "VASP 6.6.1, with our DFT code for the band gap and the permittivities, and pydefect 0.10.1 for the correction", "known_error": "This sort of defect wasn't checked systematically, but donors' levels deeper than 0.1 eV were 0.3 eV from measured ones on average, and anion vacancies' 0.5 eV; it binds localised holes less deeply than our study in r²SCAN, by up to 2 eV in the widest gaps."}, "notes": ["Charges from +1 to −1 were calculated, in a supercell of 66 atoms whose images lie 10.3 Å apart. There, at one mean-value k-point, away from Γ, VASP relaxed nine defect structures with PBEsol, and then, with r²SCAN, the best at each charge that the defect held. A relaxation stops, often at its first step in the second functional, once it is predicted to gain under 4 meV more in the first or 8 meV in the second, and that gain is counted. One that runs out of steps may have up to 50 meV left. The size correction (after Kumagai and Oba) uses a static permittivity of 15 to 22 by axis.", "VASP then ran HSE06 on four of the defect's structures and on the perfect cell, with the atoms held. Those are the states that were stable in r²SCAN or might become so, and the hybrid hasn't tested any other charge. The valence-band top is the perfect cell's highest level, moved by r²SCAN's step from its k-point to the true top, and the gap of 4.9 eV is HSE06's by our DFT code. These values leave out spin–orbit coupling, which hardly changes the ground state's gap.", "The remaining notes are on the crystal's structure and ground state.", "In a wide-gap oxide of Ti, V, Nb, Ta, Mo or W, the gap in r²SCAN is typically 0 to 15% below the measured edge of absorption, by our tests."], "caution": "Some of these results are doubtful; see the notes after them.", "values": {"stable_charges": null, "transition_levels": null}, "structure": {"cell": {"a": 10.296, "c": 11.936}, "sites": [["Na", "6a", 0, 0, 0.25], ["Ba", "18e", 0.3513, 0, 0.25], ["Ta", "6b", 0, 0, 0], ["O", "36f", 0.0202, 0.1683, 0.4021]], "relaxed_in": "r²SCAN", "starting_structure": "a calculated one from the Materials Project"}, "ground_state": {"method": "r²SCAN", "program": "our DFT code", "energy_above_hull_meV_per_atom": 0, "magnetic_order": "none"}, "notes_on_the_results": {"notes": ["Its levels in HSE06 aren't settled, since not every run finished soundly.", "Counting from the valence-band top, the study from r²SCAN's energies, in the same gap, has (+1/0) unsettled at 0.40 eV; (0/−1) at 0.94 eV. That study's energy at a charge of 0 isn't plain r²SCAN's, whose self-interaction tends to spread a carrier. The trapped hole's energy is taken from its orbital, as calculated in the same structure without that carrier.", "These further numbers aren't settled. By HSE06's own states, at +1, 0 and −1, the metastable (0/−1) lies 0.65 eV above the valence-band top, and (+1/−1) lies 0.77 eV above the valence-band top."]}, "run_times": {"this_property": ["Our DFT code, r²SCAN single point (22 atoms, 32 k-points): 14 s on 4 vCPUs (Intel Xeon).", "Our DFT code, HSE06 single point with band energies (22 atoms, 3×3×3 k-mesh, bands at 1 k-point): 92 s on 16 vCPUs (Intel Xeon).", "Our DFT code, r²SCAN single point with band energies (22 atoms, 54 k-points, bands at 4 k-points): 16 s on 4 vCPUs (Intel Xeon).", "Our DFT code, r²SCAN DFPT Γ-point phonons, permittivity and Born charges with their ground state (22 atoms, 32 k-points, further k-points of its own for the field's response): 48 s on 16 vCPUs (AMD EPYC).", "pydefect, finite-size charge corrections, 16 runs: 2 to 5 s each on 4 vCPUs, summing to 47 s.", "Its runs, timed or not, include those on the perfect crystal, and the semilocal search for the defect's structures."]}}